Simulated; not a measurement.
{"formula": "MgAg2Au9", "space_group": "P4/mmm", "property": "relaxed structure and formation energy", "method": {"name": "r²SCAN", "program": "dft", "known_error": "On alloys and other crystals with few anions or none in our tests, it missed measured formation enthalpies by 0.05 eV per atom and volumes by 1.5% on average. Its competing phases and elements may have used any of our builds. Put on one zero, their energies agreed within 0.13 meV per atom in nine of ten, but about one magnetic run in fifty ended in another state."}, "notes": ["A learned potential took the relaxation's first steps, and DFT finished it. No distortion of lower symmetry was looked for, except any that an order of spins or orbitals brings, so the crystal may be unstable against one.", "The values with spin–orbit coupling rest on a further run, with no atom moved. All the others leave it out.", "The hull is built from a list of measured and predicted phases of these elements, in the same method. Most of those were relaxed by a learned potential and then loosely by DFT, which in a few left the potential's cell as it was.", "In our tests the cohesive energies of 22 transition metals missed by 0.4 eV per atom on average, and a compound carries its elements' errors in proportion.", "The states at the Fermi level are averaged over about 0.1 eV.", "A label such as Au1 counts that element's sites, in the structure's order.", "The formation energy is relative to hcp Mg, fcc Ag and fcc Au.", "Our list of phases has no other structure of this formula, so none was compared."], "structure": {"cell": {"a": 4.118, "c": 12.286}, "sites": [["Mg", "1a", 0, 0, 0], ["Ag", "2g", 0, 0, 0.3337], ["Au", "1c", 0.5, 0.5, 0], ["Au", "2e", 0, 0.5, 0.5], ["Au", "2h", 0.5, 0.5, 0.3325], ["Au", "4i", 0, 0.5, 0.1641]], "relaxed_in": "r²SCAN", "before_relaxation": {"source": "a calculated one from the Alexandria database", "space_group": "P4/mmm", "cell": {"a": 4.142, "c": 12.537}, "sites": [["Mg", "1a", 0, 0, 0], ["Ag", "2g", 0, 0, 0.3338], ["Au", "1c", 0.5, 0.5, 0], ["Au", "2e", 0, 0.5, 0.5], ["Au", "2h", 0.5, 0.5, 0.3326], ["Au", "4i", 0, 0.5, 0.1644]]}}, "values": {"formation_energy_eV_per_atom": -0.175, "energy_above_hull_meV_per_atom": 1, "cohesive_energy_eV_per_atom": 3.36, "band_gap_eV": 0.0, "states_at_fermi_level_per_eV_per_atom": 0.27, "unenhanced_sommerfeld_coefficient_mJ_per_K2_per_mol_of_atoms": 0.63, "density_g_per_cm3": 16.04, "volume_Å3_per_atom": 17.37, "magnetic_order": "none", "formation_energy_with_spin_orbit_eV_per_atom": -0.177, "band_gap_with_spin_orbit_eV": 0.0, "states_at_fermi_level_with_spin_orbit_per_eV_per_atom": 0.28, "dimensions_of_bonding": 3, "is_polar": false, "nearest_neighbours_Å": {"Au–Au": 2.88, "Mg–Au": 2.88, "Ag–Au": 2.9}, "neighbours": {"Mg": "12 Au (8 at 2.88 and 4 at 2.91 Å) [cuboctahedron]", "Ag": "12 Au (4 at 2.90, 4 at 2.91 and 4 at 2.93 Å) [cuboctahedron]", "Au1": "8 Au at 2.88 Å and 4 Mg at 2.91 Å [cuboctahedron]", "Au2": "4 Ag at 2.90 Å and 8 Au at 2.91 Å [cuboctahedron]", "Au3": "8 Au (4 at 2.91 and 4 at 2.92 Å) and 4 Ag at 2.91 Å [cuboctahedron]", "Au4": "2 Mg at 2.88 Å, 8 Au (2 at 2.88, 4 at 2.91 and 2 at 2.92 Å) and 2 Ag at 2.93 Å [cuboctahedron]"}, "lowest_mixture_of_other_formulas": [{"formula": "AgAu3", "space_group": "Pm-3m", "share_of_atoms": 0.593, "formation_energy_eV_per_atom": -0.06, "structure_is_from": "the Materials Project"}, {"formula": "Mg3Au10", "space_group": "P6_3/m", "share_of_atoms": 0.361, "formation_energy_eV_per_atom": -0.382, "structure_is_by_analogy": true}, {"formula": "Ag2Au3", "space_group": "P4/m", "share_of_atoms": 0.046, "formation_energy_eV_per_atom": -0.071, "structure_is_from": "OQMD"}], "energy_above_that_mixture_meV_per_atom": 1}, "notes_on_the_results": {"notes": ["The relaxed crystal is itself among the listed phases, one from Alexandria.", "No lower state came from starting with parallel spins."]}, "run_times": {"relaxation_and_ground_state": ["The learned potential PET-MAD, first guess at the structure, which DFT may not use (12 atoms): 10 s on 4 vCPUs (Intel Xeon).", "r²SCAN single point, 5 runs (12 atoms): from 13 s (144 k-points, light settings) to 25 s (432 k-points) on 4 vCPUs (AMD EPYC), summing to 86 s.", "r²SCAN relaxation, 2 runs (12 atoms): 10 s (243 k-points, 5 steps) and 19 s (432 k-points, 6 steps) on 16 vCPUs (AMD EPYC).", "r²SCAN single point with band energies (12 atoms, 200 k-points, bands at 121 k-points): 12 s on 16 vCPUs (AMD EPYC).", "r²SCAN single point with density of states (12 atoms, 147 k-points, 1,176-point k-mesh for the density of states): 13 s on 16 vCPUs (AMD EPYC).", "r²SCAN+SOC single point with density of states (12 atoms, 147 k-points, 1,176-point k-mesh for the density of states): 41 s on 16 vCPUs (AMD EPYC).", "Together these used 32 vCPU-minutes."]}}